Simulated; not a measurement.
{"formula": "PtZnGa", "space_group": "P4_2/mmc", "property": "Bader charges", "method": {"name": "r²SCAN, with Bader's analysis of the density", "program": "our DFT code", "known_error": "In our tests on over 100 crystals, our DFT code's and VASP's mean charges of an element differed by 0.01 e in the median, and by about 0.3 e at most, in perchlorates, where our DFT code's match a calculation with all the electrons."}, "notes": ["A Bader charge is not an oxidation state: in a salt it's usually smaller, and in an alloy it also counts how the atoms share the space.", "Our own script averages the atoms' charges, and gives any maximum of the density on a bond between two like atoms of a non-metal or metalloid to those atoms.", "Electrons between the atoms, as in an electride, count as an atom's unless the density has a maximum there.", "The values leave out spin–orbit coupling."], "values": {"mean_charges_e": {"Pt": -1.24, "Zn": 0.56, "Ga": 0.67}, "mean_basin_volumes_Å3": {"Pt": 23.9, "Zn": 13.4, "Ga": 14.5}}, "structure": {"cell": {"a": 4.145, "c": 6.023}, "sites": [["Pt", "2c", 0, 0.5, 0], ["Zn", "2e", 0, 0, 0.25], ["Ga", "2f", 0.5, 0.5, 0.25]], "relaxed_in": "r²SCAN", "starting_structure": "a calculated one from the Alexandria database"}, "ground_state": {"method": "r²SCAN", "program": "our DFT code", "energy_above_hull_meV_per_atom": 32, "magnetic_order": "none"}, "run_times": {"this_property": ["Our DFT code, r²SCAN single point with Bader charges (6 atoms, 810 k-points): 15 s on 4 vCPUs (AMD EPYC)."]}}